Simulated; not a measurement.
{"formula": "Ba3Cr2S6", "space_group": "R-3c", "property": "lattice thermal conductivity", "of": {"temperature_K": 600}, "method": {"name": "the phonons' Boltzmann equation with three-phonon, four-phonon and isotope scattering but none by spins, and wave-like tunnelling between branches, on forces from r²SCAN", "program": "The DFT code, phono3py 4.13 and FourPhonon 1.3, with our own scripts for the force constants", "known_error": "In our test of r²SCAN near 300 K on 7 crystals with such strongly damped phonons, it was typically a factor of 1.4 from the measured value, and mostly too low. None of those was a metal or a magnet, or held hydrogen."}, "notes": ["The conductivity is a mean over directions, for the perfect lattice as it is at 0 K, whether or not that survives to this temperature.", "The force constants were fitted to the forces in 64 randomly displaced supercells, with Born charges found by perturbation theory with PBEsol+U, on the crystal as relaxed in that, with a U of 2.8 eV on Cr.", "The forces are those of the ferrimagnetic state that was calculated, at 0 K. Heat that the spins carry is left out, and so is their scattering of phonons. That scattering would lower the lattice's part, above all where the spins are disordered. In our test at 300 K, MnF₂, MnO and MnTe, and NiO and Fe₂O₃ with a U, came out at 0.7 to 1.4 times their measured conductivities, but Cr₂O₃ at 3.4 times.", "The strongest bonds set the cubic forces' share, which says little of a loosely held atom.", "The carriers' medians are weighted by the heat that each mode carries, and that of the free path needn't be the product of the other two. These medians follow whichever modes still carry the heat, so more scattering can raise them.", "Branches are counted from the lowest at each wavevector.", "The phonons' mesh has 375 wavevectors, and a listed mode's share of the heat is that of all its equivalent wavevectors together. The modes nearest Γ also stand for the longer waves that the mesh misses, so their shares, and those of the lowest frequencies, depend on the mesh.", "Tunnelling between branches is in the conductivity, and is left out of the shares of the heat and of the medians.", "The grains' walls are taken to scatter every phonon. The values by axis within one grain have the bulk crystal's tunnelling.", "The heat capacity and the diffusivity too are the vibrations' alone.", "Wavevectors q are in the reciprocal axes of the conventional cell.", "The remaining notes are on the crystal's structure and ground state.", "The measured crystal that matches it was made under high pressure, and may be only metastable at normal pressure.", "r²SCAN can choose the wrong magnetic order, or give one to a crystal that really has none."], "caution": "Some of these results are doubtful; see the notes after them.", "values": {"conductivity_W_per_m_K": 1.2, "conductivity_by_axis_W_per_m_K": {"a": 0.94, "b": 0.94, "c": 1.6}, "isotopically_pure_conductivity_W_per_m_K": 1.2, "conductivity_in_100_nm_grains_W_per_m_K": 1.0, "conductivity_by_axis_within_one_100_nm_grain_W_per_m_K": {"a": 0.77, "b": 0.77, "c": 1.5}, "frequency_below_which_heat_is_carried_in_100_nm_grains_cm-1": {"50%": 53, "90%": 201}, "percent_of_heat_by_the_lowest_three_branches_in_100_nm_grains": 57, "lattice_thermal_diffusivity_mm2_per_s": 0.69, "isochoric_heat_capacity_MJ_per_m3_K": 1.7, "heat_carriers": {"median_free_path_nm": 11, "median_speed_km_per_s": 2.4, "median_lifetime_ps": 4.3, "percent_of_heat_capacity_that_carries_half_the_heat": 0.77}, "frequency_below_which_heat_is_carried_cm-1": {"50%": 45, "90%": 189}, "percent_of_heat_by_frequency_cm-1": {"0 to 50": 54, "50 to 100": 20, "100 to 150": 12, "150 to 200": 6, "200 to 250": 2, "250 to 300": 5, "over 300": 2}, "percent_of_heat_by_branch": {"1": 16, "2": 22, "3": 26, "4": 2, "5": 1, "6": 1, "7 to 66": 32}, "modes_that_carry_the_most_heat": [{"branch": 3, "at": "q = (1/5, 0, 0)", "equivalent_wavevectors": 6, "frequency_cm-1": 31, "speed_km_per_s": 4.8, "lifetime_ps": 15, "percent_of_heat": 9.2}, {"branch": 2, "at": "q = (1/5, 0, 0)", "equivalent_wavevectors": 6, "frequency_cm-1": 18, "speed_km_per_s": 2.8, "lifetime_ps": 20, "percent_of_heat": 4.1}, {"branch": 3, "at": "q = (1/5, 0, 1/5)", "equivalent_wavevectors": 6, "frequency_cm-1": 39, "speed_km_per_s": 4.4, "lifetime_ps": 7.6, "percent_of_heat": 3.1}, {"branch": 3, "at": "q = (0, 0, 1/5)", "equivalent_wavevectors": 2, "frequency_cm-1": 26, "speed_km_per_s": 4.7, "lifetime_ps": 16, "percent_of_heat": 2.7}, {"branch": 3, "at": "q = (0, 1/5, 1/5)", "equivalent_wavevectors": 6, "frequency_cm-1": 36, "speed_km_per_s": 4.0, "lifetime_ps": 7.4, "percent_of_heat": 2.6}, {"branch": 1, "at": "q = (1/5, 0, 0)", "equivalent_wavevectors": 6, "frequency_cm-1": 16, "speed_km_per_s": 2.4, "lifetime_ps": 15, "percent_of_heat": 2.2}, {"branch": 2, "at": "q = (1/5, 0, 1/5)", "equivalent_wavevectors": 6, "frequency_cm-1": 24, "speed_km_per_s": 2.8, "lifetime_ps": 12, "percent_of_heat": 2.2}, {"branch": 2, "at": "q = (0, 1/5, 1/5)", "equivalent_wavevectors": 6, "frequency_cm-1": 25, "speed_km_per_s": 2.8, "lifetime_ps": 13, "percent_of_heat": 2.1}], "heat_capacity_weighted_anharmonic_linewidth_percent_of_frequency": 4.9, "cubic_forces_at_classical_thermal_displacements_percent_of_harmonic": 26, "four_phonon_percent_of_heat_carrying_phonons_scattering": 9, "tunnelling_percent_of_conductivity": 23}, "structure": {"cell": {"a": 11.91, "c": 12.81}, "sites": [["Ba", "18e", 0.3854, 0, 0.25], ["Cr", "6a", 0, 0, 0.25], ["Cr", "6b", 0, 0, 0], ["S", "36f", 0.0321, 0.1708, 0.3784]], "relaxed_in": "r²SCAN", "starting_structure": "a measured one from the Crystallography Open Database"}, "ground_state": {"method": "r²SCAN", "program": "dft", "energy_above_hull_meV_per_atom": 26, "magnetic_order": "ferrimagnetic"}, "notes_on_the_results": {"notes": ["The conductivity would be 8% higher without four-phonon scattering, and unchanged in the relaxation-time approximation.", "Our own correction for the longest sound waves, which phono3py's mesh samples poorly, gives 11% of the conductivity.", "Tunnelling isn't calculated again for the mean values without four-phonon scattering, with one isotope of each element and in grains, but is held at 0.26 W/(m K).", "By the fitted force constants, the lowest optical mode at Γ is 62 cm⁻¹, moving the atoms mostly along c, with 97% of its kinetic energy on Ba; and the lowest mode of the waves that double the cell, at q = (1/2, 0, 1/2), is 45 cm⁻¹, with 74% of its kinetic energy on Ba and 19% on S.", "At 600 K its phonons are strongly damped. Heat then also shifts their frequencies, which is left out, and can change the value by a third or more.", "A separate calculation of its harmonic spectrum, by frozen waves, found no imaginary mode at its own wavevectors.", "The remaining notes are on the crystal's structure and ground state.", "Without a U, the gap in r²SCAN of a compound with moments on an open d shell can be several times too narrow."]}, "run_times": {"this_property": ["Drawing of randomly displaced supercells: 2 s on 4 vCPUs (Intel Xeon).", "r²SCAN single point, 68 runs (spin-polarised): from 21 s (66 atoms, 4 k-points) to 2.9 min (110 atoms, 12 k-points) on 16 vCPUs (AMD EPYC), summing to 59 min.", "PBEsol+U single point (22 atoms, 3×3×3 k-mesh, spin-polarised): 16 s on 4 vCPUs (AMD EPYC).", "PBEsol+U single point, 2 runs (22 atoms, spin-polarised): 10 s (108 k-points) and 18 s (128 k-points) on 16 vCPUs (AMD EPYC).", "PBEsol+U relaxation (22 atoms, 54 k-points, spin-polarised, 5 steps): 13 s on 16 vCPUs (AMD EPYC).", "PBEsol+U single point with band energies, 4 runs (22 atoms, 108 k-points, spin-polarised): from 10 s (bands at 6 k-points) to 27 s (bands at 51 k-points) on 16 vCPUs (AMD EPYC), summing to 67 s.", "PBEsol+U DFPT permittivity and Born charges with their ground state (22 atoms, 54 k-points, 288-point k-mesh for the field's response in a reduced basis, spin-polarised): 5.2 min on 32 vCPUs (AMD EPYC).", "phono3py and FourPhonon, phonon Boltzmann transport with three-phonon scattering and randomly sampled four-phonon processes, after a fit of force constants to given forces (22 atoms, 375 three-phonon q-points): 4.8 min on 16 vCPUs (Intel Xeon).", "Together these used 20 vCPU-hours."]}}